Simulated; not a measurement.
{"formula": "Sc8InS4", "space_group": "I4/m", "property": "electric field gradients and quadrupole couplings", "method": {"name": "r²SCAN", "program": "dft", "known_error": "In our tests on 74 crystals, 83 quadrupole couplings of various elements lay typically 10% from the measured ones, and within 25% four times in five, though small ones can be far off."}, "notes": ["The gradients are for atoms at rest. Vzz is the tensor's principal value of largest size. A coupling is the size of eQVzz/h, for the isotope's tabulated quadrupole moment Q (Stone, IAEA, INDC(NDS)-0833, 2021). A site's number counts its element's sites in the structure's order.", "Spin–orbit coupling is left out, which can move the gradients at and beside In. In our tests it moved some heavy elements' by next to nothing, and Bi's in Bi₂Se₃ by over half."], "caution": "Some of these results are doubtful; see the notes after them.", "structure": {"cell": {"a": 12.185, "c": 3.622}, "sites": [["Sc", "8h", 0.0453, 0.3461, 0], ["Sc", "8h", 0.3321, 0.3699, 0], ["In", "2a", 0, 0, 0], ["S", "8h", 0.1561, 0.6876, 0]], "relaxed_in": "r²SCAN", "starting_structure": "a calculated one from the Alexandria database"}, "values": {"sites": {"Sc1": {"Vzz_1e21_V_per_m2": 2.62, "asymmetry": 0.79, "isotope": "45Sc", "quadrupole_coupling_size_MHz": 13.9, "highest_NQR_line_MHz": 2.78}, "Sc2": {"Vzz_1e21_V_per_m2": -0.74, "asymmetry": 0.48, "isotope": "45Sc", "quadrupole_coupling_size_MHz": 3.94, "highest_NQR_line_MHz": 0.824}, "In": {"Vzz_1e21_V_per_m2": 3.92, "asymmetry": 0.0, "Vzz_axis": "along c", "isotope": "115In", "quadrupole_coupling_size_MHz": 73.1, "highest_NQR_line_MHz": 12.2}, "S": {"Vzz_1e21_V_per_m2": 1.12, "asymmetry": 0.2, "isotope": "33S", "quadrupole_coupling_size_MHz": 1.88, "highest_NQR_line_MHz": 0.945}}}, "ground_state": {"method": "r²SCAN", "program": "dft", "energy_above_hull_meV_per_atom": 81, "magnetic_order": "none"}, "notes_on_the_results": {"notes": ["At In, a coarser mesh of k-points changes the gradient by 6%.", "By Löwdin's projections, In's p orbital along the axis of Vzz holds 0.82 electrons, and the two across it 1.02 each on average. These counts move charge from anions to cations, so they compare only between sites with like neighbours, and to about 0.03 electron. In our tests such counts followed large changes of a gradient, but not always those of about 10%.", "At Sc1, Sc2 and S, a coarser mesh of k-points may change the gradient by up to a quarter, or by 0.04 × 10²¹ V/m² where it is small."]}, "run_times": {"this_property": ["r²SCAN single point with electric field gradients, 2 runs (13 atoms): 12 s (324 k-points) and 18 s (768 k-points) on 16 vCPUs (AMD EPYC).", "r²SCAN single point (13 atoms, 324 k-points): 11 s on 16 vCPUs (AMD EPYC).", "Together these used 11 vCPU-minutes."]}}